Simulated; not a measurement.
{"formula": "Nb3FeB7", "space_group": "Cmcm", "property": "optical response and colour of a metal", "method": {"name": "r²SCAN", "program": "dft", "known_error": "In our tests on 21 metals, its reflectance near 633 nm missed the measured one by 4 percentage points in the median, but by 19 to 28 in copper, TiN and AuAl₂, and in an earlier test by 38 in VN."}, "notes": ["The spectrum is that of independent particles, without local fields or spin–orbit coupling. The free electrons' damping isn't calculated, but taken as 0.1 eV. The transitions between bands are smeared by 0.1 eV, and their lifetimes, which would smooth peaks and dips, are left out.", "A reflectance is a flat surface's at normal incidence, and the colour is that of its mirror reflection in daylight. They and ε are means over polarisations. The film is free-standing and has that mean ε, and the sunlight is AM1.5G. The sphere is far smaller than the wavelength, and a value for a range is a mean over photon energy.", "The lowest plasmon is taken as the first energy at which ε₁ rises through zero with an ε₂ under 2, or under 5 if that zero is sharp. The strongest peak of energy loss can lie far higher. Over 8 eV ε₁ often grazes zero, so the plasmon can be many eV wide, and another zero could have counted. Its energy hasn't been tested against measurement.", "The remaining notes are on the crystal's structure and ground state.", "r²SCAN puts the magnetic metals Cr, Fe and Co too low in energy beside many of their compounds, so one that has been made can seem unstable, most of all where that element is among its competing phases."], "values": {"unscreened_plasma_energy_of_free_electrons_eV": 3.45, "least_unscreened_plasma_energy_over_polarisations_eV": 3.12, "polarisation_of_plasmon_and_onset": "along c", "lowest_plasmon_eV": 23.63, "interband_onset_eV": null, "reflectance_percent": {"450 nm": 53, "550 nm": 59, "633 nm": 63, "650 nm": 64}, "permittivity_at_633_nm": {"ε1": -7.5, "ε2": 25}, "interband_ε2": {"0.5 eV": 86, "0.75 eV": 76, "1 eV": 68, "1.25 eV": 49, "1.5 eV": 36, "2 eV": 23, "3 eV": 13, "5 eV": 11}, "plasmonic_quality_−ε1/ε2_at_633_nm": 0.3, "colour_CIELAB": {"L*": 81, "a*": 1, "b*": 5, "C*": 5}, "sunlight_absorbed_by_an_opaque_piece_percent": 36, "daylight_through_a_10_nm_film_percent": 21, "width_of_hyperbolic_range_eV": 0.0, "absorption_of_a_small_sphere_in_water_um2_per_um3": {"400 to 700 nm": 15, "700 to 1350 nm": 3.4}, "mean_interband_ε2_from_800_to_2500_nm": 62}, "structure": {"cell": {"a": 3.166, "b": 14.317, "c": 8.772}, "sites": [["Nb", "4c", 0, 0.2479, 0.25], ["Nb", "8f", 0, 0.1067, 0.5542], ["Fe", "4c", 0, 0.0491, 0.25], ["B", "4c", 0, 0.4342, 0.25], ["B", "8f", 0, 0.2728, 0.533], ["B", "8f", 0, 0.3681, 0.6513], ["B", "8f", 0, 0.485, 0.5945]], "relaxed_in": "r²SCAN", "starting_structure": "a calculated one from the Alexandria database"}, "ground_state": {"method": "r²SCAN", "program": "dft", "energy_above_hull_meV_per_atom": 22, "magnetic_order": "none"}, "notes_on_the_results": {"notes": ["The free electrons' plasma energy is 3.45 eV (3.4 along a, 3.1 along b and 3.8 along c). The plasmon is given for light polarised along c, where the crystal conducts best. That polarisation's ε₁ first rises through zero at 0.50 eV, but with an ε₂ of 80 that is too damped to count as a plasmon. The lowest zero that is sharp, or has little loss, is the plasmon at 23.63 eV.", "For light polarised along c, the ε₂ of the transitions between bands is already over 1 at 0.3 eV, the lowest energy that is looked at, so no onset is given. A clear window, in which it stays under 1 just above the plasmon, is looked for only where the plasmon lies under 5 eV.", "At 633 nm, depending on the polarisation, it reflects 66% along a, 62% along b and 62% along c, a contrast of 4 points.", "The absorption of a small sphere of it in water has no strong, clear peak between 0.5 and 5 eV, but rises to 40 μm² per μm³ by 5 eV. The sphere's plasmon needs ε₁ near −3.5 and a small ε₂.", "From 6.10 eV to 7.06 eV, ε₁ is negative for one polarisation and positive for another, and that is the widest of several such stretches. But to count as hyperbolic it has to be larger in size than ε₂ in both, and no such range is 0.05 eV wide. Within that stretch it comes nearest at 6.72 eV, where ε is −0.79 + 8.7i along a, 0.74 + 8.5i along b and −0.77 + 9.4i along c."]}, "run_times": {"this_property": ["r²SCAN single point with independent-particle optics (22 atoms, 375 k-points, 187 bands, k·p interpolation between the k-points): 59 s on 16 vCPUs (AMD EPYC)."]}}